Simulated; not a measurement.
{"formula": "EuHI", "space_group": "P4/nmm", "property": "Mössbauer parameters", "of": {"nucleus": "151Eu"}, "method": {"name": "r²SCAN+rVV10", "program": "dft", "known_error": "In our tests its isomer shifts missed 26 measured ones by 1.3 mm/s on average, of a range of 14."}, "notes": ["The parameters are for atoms at rest. Velocities are for the γ ray of 21.54 keV. The coupling is eQVzz, for the ground level's tabulated quadrupole moment Q of +903 mb (Stone, IAEA, INDC(NDS)-0833, 2021).", "The isomer shift is against EuF₃, from the density at the nucleus by a straight line that is fitted to the measured shifts of 26 sites. It spreads the shifts of Eu(II) about half as widely again as they are measured. For Eu(III) it has held only in oxides and a fluoride. Beside Cl and Br, r²SCAN left that ion partly divalent, and its shift 4 mm/s too low. We haven't compared this nucleus's calculated couplings with measured ones.", "Spin–orbit coupling is left out, which can move the gradients at and beside Eu and I. In our tests it moved some heavy elements' by next to nothing, and Bi's in Bi₂Se₃ by over half.", "The gradients are those of the magnetic state, whose order, uneven filling of the orbitals or slight distortion can give a site a gradient or an asymmetry that the structure's symmetry forbids.", "The remaining notes are on the crystal's structure and ground state.", "r²SCAN can make the volume of a compound of divalent Eu 5% too small.", "r²SCAN puts europium's filled 4f states too high, so the real gap may be much wider than r²SCAN's.", "With spin–orbit coupling a gap in r²SCAN+rVV10 is usually too narrow, so it needn't be nearer the real one than the gap without.", "r²SCAN+rVV10 can choose the wrong magnetic order, or give one to a crystal that really has none."], "values": {"sites": {"Eu": {"isomer_shift_mm_per_s": -12.4, "quadrupole_coupling_mm_per_s": 9.9, "Vzz_1e21_V_per_m2": 7.88, "asymmetry": 0, "Vzz_axis": "along c"}}}, "structure": {"origin_choice": 2, "cell": {"a": 4.207, "c": 8.334}, "sites": [["Eu", "2c", 0.25, 0.25, 0.1499], ["H", "2a", 0.75, 0.25, 0], ["I", "2c", 0.25, 0.25, 0.6718]], "relaxed_in": "r²SCAN+rVV10", "starting_structure": "a calculated one, made by putting other elements into a structure from the Materials Project or the Crystallography Open Database and relaxing it with the learned potential PET-OMat"}, "ground_state": {"method": "r²SCAN+rVV10", "program": "dft", "energy_above_hull_meV_per_atom": 0, "magnetic_order": "ferromagnetic"}, "notes_on_the_results": {"notes": ["No hyperfine field is given, since in our tests at Eu and Gd its contact part was 3 to 8 times the whole measured field."]}, "run_times": {"this_property": ["r²SCAN+rVV10 single point with electric field gradients (6 atoms, 392 k-points, spin-polarised): 68 s on 4 vCPUs (Intel Xeon)."]}}